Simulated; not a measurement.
{"molecule": "BMe2(SiCl3)", "what": "The cross section and rate for the ionisation of dimethyl(trichlorosilyl)borane by electrons, with its polarisability, in the gas", "formula": "C2H6BCl3Si", "ligands": {"Me": "methyl", "SiCl3": "trichlorosilyl"}, "about": "Each species is calculated as one molecule in vacuum, in its lowest form found. Molecules are chosen to fill series, and some have never been made.", "series": ["The ions of MMe2(SiCl3), in the gas", "The ions of BMe2X, in the gas"], "method": {"structure": "The lowest form found of the neutral, a singlet, from starts that the learned potential OrbMol-v2 proposed. It was relaxed in ωB97X-D3(BJ), in PySCF.", "cross_section": "The binary-encounter-Bethe (BEB) model of Kim and Rudd (Phys. Rev. A 50, 3954), a formula with no fitted constant, on the binding and kinetic energies of Hartree–Fock orbitals from PySCF 2.15.1. Those are in def2-TZVP. The level with the largest share (96%) of the orbital that ωB97X-D3(BJ)'s ion lacks is moved to ωB97M-V's vertical ionisation energy, as is any that lies above that, and the others keep Hartree–Fock's energies, which are often too deep. The rates depend strongly on those levels, so they're rougher than the peak. It's the total over all the ions that a collision gives, but leaves out excitation followed by autoionisation. Orbitals of like energies are listed together. Atoms beyond Ne have that basis uncontracted, and SBKJC core potentials, after Huo and Kim (Chem. Phys. Lett. 319, 576). Ionisation from those cores is left out.", "on_G₀W₀'s_levels": "The same sum, on ωB97X-D3(BJ)'s orbitals in that basis, with their binding energies from PySCF's G₀W₀ (density-fitted, by analytic continuation), and with no level moved. Each estimates a band of the photoelectron spectrum, without spin–orbit coupling, though beyond about 20 eV a real band often breaks up into satellites. Levels that DFT puts deeper than 40 eV only keep DFT's energies, and are marked so. A level's make-up is Löwdin's, in the free atoms' orbitals.", "dipole_and_polarisability": "ωB97M-V without its VV10 term, in PySCF, with all electrons in x2c-TZVPPall and diffuse functions. The polarisability is the electronic part alone, from the dipole in small static fields."}, "checks_against_measurements": ["On 13 measured peak cross sections of main-group molecules (etchants, CO2 and halides of Si, Ga, Ge and Sn), BEB on Hartree–Fock's levels is off by a mean of 1.54 Å² (20.6%), and it misses the limits that were set beforehand (20% in values, 50% in their differences, and 85% of those with the right sign). Its mean signed error is -9.8%, and its largest is 3.71 Å². Its differences between related molecules are 38% off, and 10 of the 11 that are clearly not zero have the right sign. On those 13, BEB on G₀W₀'s levels is off by 22.7%, and misses the limits too. On 7 more (alcohols, oxides of nitrogen and C2H2), which are too few to judge, the two are off by 12.5% and 20.6%, or 16.1% and 19.5% with a rough value for SiMe4.", "The rates, and the cross sections away from the peak, aren't checked.", "On 240 measured photoelectron bands up to 20 eV, of 50 small closed-shell molecules with no metal (matched in order), G₀W₀ is off by a mean of 0.24 eV (1.6%) and at most 1.0 eV, which passes the limit of 3% that was set beforehand. On 58 measured first bands of closed shells, many with heavy atoms, G₀W₀ is off by a mean of 0.15 eV (1.3%) and at most 0.5 eV, which passes the limit of 3% that was set beforehand. Radicals' aren't checked.", "On 16 measured polarisabilities (of hydrides, halides, three metallocenes and OsO4), ωB97M-V is off by a mean of 0.31 Å³ (3.6%), which passes the limit of 6% that was set beforehand, as do its trends. It had no case like this one, so this counts as unchecked."], "vertical_ionisation_energy_eV": {"ωB97M-V": 10.05, "PBE0-D3(BJ)": 9.8, "r²SCAN-D4": 9.58, "B2GP-PLYP-D3(BJ)": 10.01, "CCSD(T)": 10.18}, "Hartree–Fock_orbitals_[binding_eV,kinetic_eV,electrons]": [[11.0, 26.3, 2, "moved to the ionisation energy"], [12.3, 24.9, 2], [12.7, 24.4, 4], [13.1, 31.8, 2], [13.5, 22.8, 4], [14.1, 23.2, 2], [15.0, 25.2, 4], [15.3, 22.6, 2], [15.7, 22.8, 4], [16.2, 23.2, 2], [17.1, 27.2, 2], [19.6, 18.0, 2], [25.6, 33.9, 2], [26.8, 32.4, 2], [29.8, 14.8, 4], [31.0, 12.4, 2], [207.3, 296.7, 2], [305.2, 435.8, 4]], "BEB_cross_section_Å²": {"12 eV": 0.29, "15 eV": 1.78, "20 eV": 6.36, "30 eV": 12.8, "50 eV": 18.1, "70 eV": 19.1, "100 eV": 18.4, "200 eV": 14.3, "500 eV": 8.22, "1000 eV": 4.93}, "its_peak": {"eV": 72, "Å²": 19.1}, "BEB_rate_coefficient_for_Maxwellian_electrons_m³_per_s": {"kT = 2 eV": {"value": 2.8e-16, "with_the_methods'_highest_and_lowest_ionisation_energies": [2.7e-16, 3.3e-16]}, "kT = 3 eV": {"value": 2.8e-15, "with_the_methods'_highest_and_lowest_ionisation_energies": [2.8e-15, 3e-15]}, "kT = 5 eV": {"value": 2.2e-14, "with_the_methods'_highest_and_lowest_ionisation_energies": [2.1e-14, 2.2e-14]}, "kT = 10 eV": {"value": 1.2e-13, "with_the_methods'_highest_and_lowest_ionisation_energies": [1.2e-13, 1.3e-13]}}, "on_G₀W₀'s_levels": {"G₀W₀_levels_[binding_eV,kinetic_eV,electrons,make-up]": [[10.4, 26.8, 2, "36% Cl 3p, 25% B 2p"], [11.6, 25.2, 2, "100% Cl 3p"], [12.0, 24.7, 4, "96% Cl 3p"], [12.2, 32.3, 2, "58% C 2p"], [12.6, 23.0, 4, "96% Cl 3p"], [13.2, 23.6, 2, "60% Cl 3p"], [14.1, 25.9, 4, "48% C 2p, 30% H 1s"], [14.6, 22.5, 4, "55% Cl 3p"], [14.9, 23.0, 2, "42% C 2p, 23% H 1s"], [15.3, 24.0, 2, "53% C 2p, 26% H 1s"], [15.8, 27.3, 2, "34% C 2p, 23% Cl 3p"], [17.9, 17.8, 2, "34% Cl 3p, 23% Si 3s"], [22.6, 34.8, 2, "49% C 2s, 33% H 1s"], [23.5, 33.1, 2, "48% C 2s, 31% H 1s"], [25.2, 15.0, 4, "85% Cl 3s"], [26.2, 12.2, 2, "74% Cl 3s"], [187.0, 296.2, 2, "99% B 1s", "DFT's"], [279.3, 435.4, 4, "99% C 1s", "DFT's"]], "BEB_cross_section_Å²": {"12 eV": 0.269, "15 eV": 2.54, "20 eV": 7.87, "30 eV": 15.1, "50 eV": 20.5, "70 eV": 21.4, "100 eV": 20.4, "200 eV": 15.7, "500 eV": 8.94, "1000 eV": 5.35}, "its_peak": {"eV": 68, "Å²": 21.4}, "BEB_rate_coefficient_for_Maxwellian_electrons_m³_per_s": {"kT = 2 eV": 3.6e-16, "kT = 3 eV": 3.6e-15, "kT = 5 eV": 2.7e-14, "kT = 10 eV": 1.5e-13}, "agreement": "Its first level, at 10.36 eV, is 3% above ωB97M-V's vertical ionisation energy. Its peak is 12% above that on Hartree–Fock's levels, and its rate at kT = 3 eV is 27% above theirs."}, "in_ωB97M-V": {"dipole_moment_D": 2.7, "mean_polarisability_Å³": 15.7}, "atoms_in_ωB97X-D3(BJ)_Å": "B 0.000 0.000 0.000; C -0.231 -1.340 -0.768; H -1.289 -1.552 -0.990; H 0.379 -1.473 -1.675; H 0.108 -2.125 -0.061; C -1.099 0.710 0.850; H -1.476 1.532 0.206; H -0.720 1.203 1.758; H -1.965 0.075 1.096; Cl 1.888 1.804 -2.000; Si 1.814 0.855 -0.185; Cl 2.238 2.247 1.253; Cl 3.316 -0.534 -0.149", "run_times": ["ωB97X-D3(BJ) relaxations of a neutral species, with its vibrations, and its single points in four functionals and with spin–orbit coupling, and its ions at that structure, its Hartree–Fock orbitals and its dipole in small fields, in PySCF (13 atoms): 436 s on 8 vCPUs (AMD EPYC).", "ωB97X-D3(BJ) single points of a neutral and its cation, with the neutral's Hartree–Fock orbitals and G0W0 levels, in PySCF (13 atoms): 130 s on 8 vCPUs (AMD EPYC)."]}